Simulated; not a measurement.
{"formula": "BaInF6", "space_group": "P2/c", "property": "altermagnetism and spin splitting", "method": {"name": "r²SCAN", "program": "dft", "known_error": "Its classing of a given order agreed with a second analysis for all 137 antiferromagnets in our tests, so it is as sure as the calculated order and structure."}, "notes": ["These values belong to the calculated collinear order, which may well not be the real one, and another order would have others.", "The remaining notes are on the crystal's structure and ground state.", "Where the moments lie on non-metals, the gap in r²SCAN can be far narrower than a hybrid functional's.", "r²SCAN can choose the wrong magnetic order, or give one to a crystal that really has none."], "caution": "The crystal's structure or ground state is in some doubt; see the notes after the results.", "values": {"is_altermagnet": false, "largest_spin_moment_within_a_sphere_μB": 0.46}, "structure": {"cell": {"a": 4.73, "b": 7.811, "c": 6.702, "beta": 97.64}, "sites": [["Ba", "2e", 0, 0.2233, 0.25], ["In", "2f", 0.5, 0.7561, 0.25], ["F", "4g", 0.1494, 0.4233, 0.6627], ["F", "4g", 0.2164, 0.0659, 0.6233], ["F", "4g", 0.4436, 0.2932, 0.0409]], "relaxed_in": "r²SCAN", "starting_structure": "a calculated one from the Alexandria database"}, "ground_state": {"method": "r²SCAN", "program": "dft", "energy_above_hull_meV_per_atom": 91, "magnetic_order": "antiferromagnetic", "kind_of_order_is_decided_in_this_method": false}, "notes_on_the_results": {"notes": ["In the calculated order, spins are parallel out to 1.95 Å, and opposed in all of the F1–F1 pairs at 2.71 Å and in none at 3.37 Å. An element's sites are numbered as they come in the structure. The real crystal's pattern can be another.", "It isn't an altermagnet, since a translation takes one spin's atoms to the other's, which makes the two spins' bands the same at every k-point. None of the orders that were searched is one.", "The remaining notes are on the crystal's structure and ground state.", "The crystal's relaxation began in space group R-3m with 8 atoms in the primitive cell, and didn't keep that symmetry.", "Against the structure on which the magnetic orders were first compared, the lowest one's relaxation strains the crystal by up to 6.1% and shifts atoms by up to 0.35 Å."]}}